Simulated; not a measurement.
{"formula": "NbAgZn2", "space_group": "P4/mmm", "property": "optical response and colour of a metal", "method": {"name": "r²SCAN", "program": "dft", "known_error": "In our tests on 21 metals, its reflectance near 633 nm missed the measured one by 4 percentage points in the median, but by 19 to 28 in copper, TiN and AuAl₂, and in an earlier test by 38 in VN."}, "notes": ["The spectrum is that of independent particles, without local fields or spin–orbit coupling. The free electrons' damping isn't calculated, but taken as 0.1 eV. The transitions between bands are smeared by 0.1 eV, and their lifetimes, which would smooth peaks and dips, are left out.", "A reflectance is a flat surface's at normal incidence, and the colour is that of its mirror reflection in daylight. They and ε are means over polarisations. The film is free-standing and has that mean ε, and the sunlight is AM1.5G. The sphere is far smaller than the wavelength, and a value for a range is a mean over photon energy. The dip is the lowest clear local minimum from 390 to 750 nm, and its place is only rough.", "r²SCAN puts the filled d bands of Ag too high, so any transitions from them begin too low, in a true metal by some tenths of an eV.", "The lowest plasmon is taken as the first energy at which ε₁ rises through zero with an ε₂ under 2, or under 5 if that zero is sharp. The strongest peak of energy loss can lie far higher. Over 8 eV ε₁ often grazes zero, so the plasmon can be many eV wide, and another zero could have counted. Its energy hasn't been tested against measurement."], "structure": {"cell": {"a": 2.855, "c": 7.703}, "sites": [["Nb", "1a", 0, 0, 0], ["Ag", "1b", 0, 0, 0.5], ["Zn", "2h", 0.5, 0.5, 0.2562]], "relaxed_in": "r²SCAN", "starting_structure": "a calculated one from the Alexandria database"}, "values": {"unscreened_plasma_energy_of_free_electrons_eV": 5.64, "least_unscreened_plasma_energy_over_polarisations_eV": 4.43, "polarisation_of_plasmon_and_onset": "across c", "lowest_plasmon_eV": 14.84, "interband_onset_eV": null, "reflectance_percent": {"450 nm": 46, "550 nm": 48, "633 nm": 52, "650 nm": 53}, "permittivity_at_633_nm": {"ε1": -2.0, "ε2": 17}, "dip_in_reflectance": {"wavelength_nm": 440, "reflectance_percent": 45}, "interband_ε2": {"0.5 eV": 44, "0.75 eV": 34, "1 eV": 32, "1.25 eV": 22, "1.5 eV": 13, "2 eV": 16, "3 eV": 18, "5 eV": 9.2}, "plasmonic_quality_−ε1/ε2_at_633_nm": 0.12, "colour_CIELAB": {"L*": 75, "a*": 2, "b*": 3, "C*": 4}, "sunlight_absorbed_by_an_opaque_piece_percent": 40, "daylight_through_a_10_nm_film_percent": 29, "width_of_hyperbolic_range_eV": 0.0, "absorption_of_a_small_sphere_in_water_um2_per_um3": {"400 to 700 nm": 15, "700 to 1350 nm": 6.5}, "mean_interband_ε2_from_800_to_2500_nm": 28}, "ground_state": {"method": "r²SCAN", "program": "dft", "energy_above_hull_meV_per_atom": 86, "magnetic_order": "none"}, "notes_on_the_results": {"notes": ["The free electrons' plasma energy is 5.64 eV (6.2 across c and 4.4 along c). The plasmon is given for light polarised across c, where the crystal conducts best. That polarisation's ε₁ first rises through zero at 2.00 eV, but with an ε₂ of 14 that is too damped to count as a plasmon. The lowest zero that is sharp, or has little loss, is the plasmon at 14.84 eV.", "Up to 8 eV, the mean ε₂ of the transitions between bands has a local peak of 19 at 3.1 eV. For light polarised across c, the ε₂ of the transitions between bands is already over 1 at 0.3 eV, the lowest energy that is looked at, so no onset is given. A clear window, in which it stays under 1 just above the plasmon, is looked for only where the plasmon lies under 5 eV.", "At 633 nm, by axis, ε is −0.38 + 14i across c and −5.3 + 22i along c. Depending on the polarisation, it reflects 48% across c and 60% along c, a contrast of 12 points.", "The absorption of a small sphere of it in water has no strong, clear peak between 0.5 and 5 eV, but rises to 57 μm² per μm³ by 5 eV. The sphere's plasmon needs ε₁ near −3.5 and a small ε₂.", "From 3.15 eV to 4.07 eV, ε₁ is negative for one polarisation and positive for another, and that is the widest of several such stretches. But to count as hyperbolic it has to be larger in size than ε₂ in both, and no such range is 0.05 eV wide. Within that stretch it comes nearest at 3.71 eV, where ε is −3.2 + 13i across c and 3.1 + 12i along c."]}, "run_times": {"this_property": ["r²SCAN single point with independent-particle optics (4 atoms, 968 k-points, 484-point k-mesh for the optics, 54 bands, k·p interpolation between the k-points): 49 s on 4 vCPUs (Intel Xeon)."]}}